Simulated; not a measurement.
{"formula": "Ba2LaAlS5", "space_group": "Cmc2_1", "property": "electronic permittivity and Born charges", "method": {"name": "HSE06 perturbation theory, with the ions held, on the structure from r²SCAN+rVV10", "program": "dft", "known_error": "In our tests of HSE06 on 19 crystals without moments, the electronic permittivity was typically 2% from the measured one, and at worst 35% too low."}, "notes": ["The indices and the reflectance, at normal incidence, hold well below the gap and above the vibrations, and the polarisability is by Clausius and Mossotti's relation. A single permittivity is a mean over directions, and the single index and the reflectance follow from the mean electronic permittivity. The principal indices are listed lowest first, and the birefringence is their spread.", "Tensors have x along a and y in the plane of a and b, and a Born tensor is that of the atom at its site's listed position, with a row for each direction of the field. An element's sites are numbered in the structure's order.", "The structure's stability wasn't tested in HSE06.", "The remaining notes are on the crystal's structure and ground state.", "The gap in r²SCAN+rVV10 is typically 20 to 30% too narrow, by our tests."], "caution": "Some of these results are doubtful; see the notes after them.", "structure": {"cell": {"a": 4.134, "b": 18.128, "c": 13.079}, "sites": [["Ba", "4a", 0, 0.1143, 0], ["Ba", "4a", 0, 0.1282, 0.3484], ["La", "4a", 0, 0.1989, 0.6514], ["Al", "4a", 0, 0.4487, 0.2668], ["S", "4a", 0, 0.0317, 0.6791], ["S", "4a", 0, 0.2954, 0.0054], ["S", "4a", 0, 0.3263, 0.3079], ["S", "4a", 0, 0.35, 0.6723], ["S", "4a", 0, 0.4938, 0.9145]], "relaxed_in": "r²SCAN+rVV10", "starting_structure": "a calculated one from the Alexandria database"}, "values": {"electronic_permittivity": 4.73, "refractive_index": 2.18, "principal_refractive_indices": [2.136, 2.168, 2.222], "birefringence": 0.085, "reflectance_below_the_gap": 0.137, "electronic_polarisability_Å3_per_formula_unit": 32.4, "electronic_permittivity_tensor": [[4.94, 0, 0], [0, 4.7, 0], [0, 0, 4.56]], "born_charges_e": [{"site": "Ba1", "mean": 2.65, "tensor": [[2.53, 0, 0], [0, 2.47, 0.31], [0, 0.4, 2.96]]}, {"site": "Ba2", "mean": 2.69, "tensor": [[2.75, 0, 0], [0, 2.69, -0.13], [0, 0.14, 2.63]]}, {"site": "La", "mean": 3.71, "tensor": [[4.25, 0, 0], [0, 3.69, -0.48], [0, -0.42, 3.19]]}, {"site": "Al", "mean": 2.45, "tensor": [[3.1, 0, 0], [0, 2.4, 0.12], [0, 0.27, 1.83]]}, {"site": "S1", "mean": -2.1, "tensor": [[-2.8, 0, 0], [0, -2.13, 0.02], [0, 0.08, -1.38]]}, {"site": "S2", "mean": -2.55, "tensor": [[-3.18, 0, 0], [0, -1.72, 0.14], [0, 0.1, -2.74]]}, {"site": "S3", "mean": -2.26, "tensor": [[-2.38, 0, 0], [0, -2.26, -0.19], [0, -0.25, -2.14]]}, {"site": "S4", "mean": -2.53, "tensor": [[-2.29, 0, 0], [0, -2.87, -0.15], [0, -0.11, -2.44]]}, {"site": "S5", "mean": -2.06, "tensor": [[-1.99, 0, 0], [0, -2.28, -0.03], [0, -0.03, -1.91]]}]}, "ground_state": {"method": "r²SCAN+rVV10", "program": "dft", "energy_above_hull_meV_per_atom": 45, "magnetic_order": "none"}, "notes_on_the_results": {"notes": ["Those differ slightly, which adds to the error of any difference between the runs, and can by itself fail a check.", "The field's k-mesh was a little too coarse. So HSE06's response is corrected by two thirds of the change that r²SCAN shows from that mesh to a converged one, since HSE06's electronic permittivity changed by about that share in our tests. Uncorrected, the mean electronic permittivity is 4.66."]}, "run_times": {"this_property": ["HSE06 single point (18 atoms, 10 k-points): 34 s on 16 vCPUs (Intel Xeon).", "HSE06 DFPT permittivity and Born charges with their ground state (18 atoms, 10 k-points): 8.0 min on 32 vCPUs (AMD EPYC).", "r²SCAN DFPT permittivity and Born charges with their ground state (18 atoms, 10 k-points): 60 s on 16 vCPUs (AMD EPYC).", "r²SCAN DFPT permittivity and Born charges with their ground state (18 atoms, 40 k-points, further k-points of its own for the field's response): 27 s on 16 vCPUs (AMD EPYC).", "Together these used 4.8 vCPU-hours."]}}